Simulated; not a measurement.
{"formula": "C13H11CdCl2NO5", "space_group": "P2_1", "property": "surface energy and band edges", "of": {"face": "(0 1 0)", "terminations": ["2 H, with 2 C at 0.87 Å, H2O at 1.38 Å, C2HO at 1.65 Å, C4HN at 1.98 Å, C3HO2Cl (out of C3HO2Cl2) at 2.40 Å and H at 2.62 Å beneath it as cut", "Cl (out of C3HO2Cl2), with Cd at 1.79 Å, H at 1.91 Å, H at 2.05 Å, O at 2.35 Å and H at 2.72 Å beneath it as cut"]}, "method": {"name": "r²SCAN+rVV10 on a slab", "program": "dft"}, "notes": ["The cut isn't flat, but goes round some atoms.", "The cut breaks 2.0 Cd–Cl (2.59 to 2.64 Å) and 1.0 Cd–O (2.35 Å) bonds per nm², besides 2.0 H···O (1.85 to 1.94 Å) hydrogen bonds, for the two new faces together.", "The slab's two sides differ, so its energy and stress are their means, and any pair of numbers is in the order of the terminations.", "The slab is bare and stoichiometric. A learned potential (PET-OMat) chose its cut.", "The remaining notes are on the crystal's structure and ground state.", "The gap in r²SCAN+rVV10 is typically 20 to 30% too narrow, by our tests."], "caution": "Some of these results are doubtful; see the notes after them.", "values": {"mean_surface_energy_J_per_m2": null, "ionisation_energy_eV": null, "electron_affinity_eV": null}, "structure": {"cell": {"a": 7.793, "b": 6.932, "c": 13.344, "beta": 103.75}, "sites": [["N", "2a", 0.0196, 0.0109, 0.3473], ["H", "2a", 0.0558, 0.29, 0.3005], ["H", "2a", 0.0222, 0.2329, 0.6082], ["H", "2a", 0.1354, 0.0152, 0.4036], ["H", "2a", 0.0897, 0.9139, 0.125], ["H", "2a", 0.2195, 0.4414, 0.1104], ["H", "2a", 0.2374, 0.7924, 0.8268], ["H", "2a", 0.3188, 0.2126, 0.7304], ["H", "2a", 0.3365, 0.0906, 0.8855], ["H", "2a", 0.3971, 0.3299, 0.2487], ["H", "2a", 0.3714, 0.5524, 0.2476], ["H", "2a", 0.3709, 0.5871, 0.9912], ["Cd", "2a", 0.4909, 0.6944, 0.4961], ["C", "2a", 0.0252, 0.0044, 0.9178], ["C", "2a", 0.0323, 0.6672, 0.7117], ["C", "2a", 0.0782, 0.3506, 0.6587], ["C", "2a", 0.1931, 0.6649, 0.7816], ["C", "2a", 0.196, 0.0008, -0.0031], ["C", "2a", 0.2079, 0.9512, 0.0998], ["C", "2a", 0.241, 0.3428, 0.7271], ["C", "2a", 0.3015, 0.5022, 0.7895], ["C", "2a", 0.3478, 0.0523, 0.9653], ["C", "2a", 0.3713, 0.9552, 0.17], ["C", "2a", 0.3851, 0.9392, 0.2842], ["C", "2a", 0.4756, 0.5024, 0.8628], ["C", "2a", 0.4891, 0.552, 0.9656], ["O", "2a", 0.0158, 0.0562, 0.8292], ["O", "2a", 0.1126, 0.4443, 0.0488], ["O", "2a", 0.3856, 0.4429, 0.2039], ["O", "2a", 0.3781, 0.7758, 0.3239], ["O", "2a", 0.403, 0.0984, 0.3313], ["Cl", "2a", 0.2487, 0.4369, 0.4672], ["Cl", "2a", 0.2951, 0.9455, 0.5621]], "relaxed_in": "r²SCAN+rVV10", "starting_structure": "a measured one from the Crystallography Open Database", "slab": {"atoms": 198, "thickness_A": 20.8, "surface_cell": {"a": 7.79, "b": 13.76, "gamma": 70.4}}}, "ground_state": {"method": "r²SCAN+rVV10", "program": "dft", "energy_above_hull_meV_per_atom": 168, "magnetic_order": "none"}, "notes_on_the_results": {"notes": ["As cut, the slab has an electric field inside, from a polar cut or from charge that passes between its sides, and it wasn't relaxed. Another termination of this face needn't have one. Such a field tilts a slab's levels, and makes its energy depend on its thickness. So its figures are unreliable, and none is given as a value.", "The remaining notes are on the crystal's structure and ground state.", "Its volume ends 7% smaller than in the measured structure from which it began. The calculation leaves out thermal and zero-point expansion."], "on_the_method": {"known_error": "None applies, since it gives no value."}}, "run_times": {"this_property": ["The learned potential PET-OMat, first guess at the structure, which DFT may not use (66 atoms): 51 s on 4 vCPUs (AMD EPYC).", "The learned potential PET-OMat, screening and relaxations of candidate slabs, 9 runs: from 7 s (at most 128 atoms) to 17 min (at most 200 atoms, 12 faces) on 16 vCPUs, summing to 40 min.", "r²SCAN+rVV10 single point, 16 runs: from 16 s (66 atoms, 18 k-points) to 2.1 min (264 atoms, 4 k-points, cell with vacuum) on 16 vCPUs (Intel Xeon), summing to 14 min.", "r²SCAN+rVV10 relaxation in a fixed cell, 4 runs (cell with vacuum): from 73 s (66 atoms, 9 k-points, 10 steps) to 4.7 min (198 atoms, 6 k-points, 15 steps) on 16 vCPUs (Intel Xeon), summing to 11 min.", "r²SCAN+rVV10 single point with band energies, 4 runs: from 13 s (66 atoms, 12 k-points, bands at 1 k-point) to 4.0 min (198 atoms, 6 k-points, bands at 14 k-points, cell with vacuum) on 16 vCPUs (Intel Xeon), summing to 6.6 min.", "HSE06 single point with band energies (66 atoms, 12 k-points, bands at 3 k-points): 1.8 min on 32 vCPUs (Intel Xeon).", "HSE06 single point, 2 runs (cell with vacuum): 52 s (66 atoms, 4 k-points) and 93 s (132 atoms, 2 k-points) on 16 vCPUs (Intel Xeon).", "Together these used 21 vCPU-hours.", "These runs were for 6 cuts of its faces together."]}}